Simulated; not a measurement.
{"formula": "Ag2SnTe2Se", "space_group": "Cmc2_1", "property": "point defect", "of": {"defect": "Se on Te's site"}, "method": {"name": "DD-RSH-CAM supercell at one k-point, with the atoms held where r²SCAN+rVV10 left them after a search in PBEsol, and corrected for its size", "program": "VASP 6.6.1, with our DFT code for the band gap and the permittivities, and pydefect 0.10.1 for the correction"}, "notes": ["Those differ slightly, which adds to the error of any difference between the runs, and can by itself fail a check.", "An electron that might trap itself beside it wasn't sought. Only the nearest neighbours are listed, so longer bonds may be left out.", "The remaining notes are on the crystal's structure and ground state.", "The ground state's two gaps alone don't show whether spin–orbit coupling has inverted the bands.", "r²SCAN+rVV10 puts Cu's and Ag's filled d levels too high, so such a compound's gap is typically 0.6 to 1.1 eV too narrow, and can close."], "caution": "Some of these results are doubtful; see the notes after them.", "structure": {"cell": {"a": 13.449, "b": 7.629, "c": 7.246}, "sites": [["Ag", "8b", 0.1559, 0.1683, 0], ["Sn", "4a", 0, 0.3402, 0.494], ["Te", "8b", 0.1681, 0.1746, 0.379], ["Se", "4a", 0, 0.3385, 0.8631]], "relaxed_in": "r²SCAN+rVV10", "starting_structure": "a calculated one from the Alexandria database"}, "values": {"host_band_gap_eV": 0.67, "stable_charges": [0], "transition_levels": []}, "ground_state": {"method": "r²SCAN+rVV10", "program": "our DFT code", "energy_above_hull_meV_per_atom": 58, "magnetic_order": "none"}, "notes_on_the_results": {"notes": ["Charges from +2 to −2 were calculated, in a supercell of 48 atoms whose images lie 10.5 Å apart. There, at one mean-value k-point, away from Γ, VASP relaxed 15 defect structures with PBEsol, and then, with r²SCAN+rVV10, the best at each charge that the defect held. A relaxation stops, often at its first step in the second functional, once it is predicted to gain under 4 meV more in the first or 8 meV in the second, and that gain is counted. One that runs out of steps may have up to 50 meV left. The size correction (after Kumagai and Oba) uses a static permittivity of 12.0 to 14.3 by axis, from our DFT code's perturbation theory with r²SCAN. That functional gives this crystal a direct gap of only 0.20 eV, so the permittivity is a rough one, from a coarse k-mesh that avoids the points of high symmetry.", "VASP then ran DD-RSH-CAM on one of the defect's structures and on the perfect cell, with the atoms held. Those are the states that were stable in r²SCAN or might become so, and the hybrid hasn't tested any other charge. The valence-band top is the perfect cell's highest level, moved by r²SCAN's step from its k-point to the true top, and the gap of 0.7 eV is DD-RSH-CAM's by our DFT code. These values leave out spin–orbit coupling, which narrows the ground state's gap by 0.09 eV. DD-RSH-CAM's share of exact exchange falls from 100% at short range to 8% at long range, which is the inverse of the crystal's electronic permittivity, and is half way between at 0.4 Å.", "The defect is neutral at every Fermi level, with no level found in the gap. No positive state was found to be stable in the gap. No negative state was found to be stable in the gap.", "Counting from the valence-band top, the study from r²SCAN+rVV10's energies, in HSE06's gap of 0.5 eV, has no level in the gap.", "At a charge of 0, it has 1 Sn at 2.53 Å and 3 Ag at 2.62 to 2.69 Å, where Te had 1 Sn at 2.72 Å and 3 Ag at 2.75 to 2.79 Å."], "on_the_method": {"known_error": "This sort of defect wasn't checked systematically, but donors' levels deeper than 0.1 eV were 0.4 eV from measured ones on average, and anion vacancies' 0.2 eV."}}, "run_times": {"this_property": ["Our DFT code, r²SCAN DFPT permittivity and Born charges with their ground state (12 atoms, 5×5×5 k-mesh, 576-point k-mesh for the density and further k-points of its own for the field's response): 3.0 min on 16 vCPUs (AMD EPYC).", "Our DFT code, RPA@r²SCAN dielectric matrix at one q-point with its ground state (12 atoms, 2 k-points, 1,551 empty bands, 150 eV screening cutoff): 53 s on 16 vCPUs (AMD EPYC).", "Our DFT code, DD-RSH-CAM single point, 2 runs (12 atoms, 48 k-points): 4.8 to 6.0 min each on 16 vCPUs (AMD EPYC).", "Our DFT code, DD-RSH-CAM's screened stand-in single point with band energies, 2 runs (12 atoms, 48 k-points): 4.7 min (bands at 2 k-points) and 6.0 min (bands at 4 k-points) on 16 vCPUs (AMD EPYC).", "Our DFT code, r²SCAN single point, 2 runs (12 atoms): 32 s (36 k-points) and 43 s (5×5×5 k-mesh) on 4 vCPUs (Intel Xeon).", "Our DFT code, r²SCAN single point with band energies, 2 runs (12 atoms, 72 k-points): 37 s (bands at 11 k-points) and 3.5 min (bands at 76 k-points) on 4 vCPUs.", "Our DFT code, HSE06 single point with band energies, 2 runs (12 atoms, 48 k-points): 4.6 min (bands at 2 k-points) and 5.1 min (bands at 4 k-points) on 16 vCPUs (AMD EPYC).", "Our DFT code, HSE06 single point (12 atoms, 48 k-points): 3.4 min on 16 vCPUs (AMD EPYC).", "Our DFT code, r²SCAN single point with band energies (12 atoms, 64 k-points, bands at 4 k-points): 21 s on 4 vCPUs (AMD EPYC).", "Our DFT code, r²SCAN DFPT permittivity and Born charges with their ground state (12 atoms, 3×3×3 k-mesh): 3.4 min on 16 vCPUs (AMD EPYC).", "Our DFT code, r²SCAN DFPT Γ-point phonons with their ground state (12 atoms, 3×3×3 k-mesh): 40 min on 16 vCPUs (AMD EPYC).", "pydefect, finite-size charge corrections, 13 runs: 2 to 3 s each on 4 vCPUs (AMD EPYC), summing to 30 s.", "Its runs, timed or not, include those on the perfect crystal, and the semilocal search for the defect's structures."]}}